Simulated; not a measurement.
{"formula": "Sc5Sb3", "space_group": "Pnma", "property": "surface energy and work function", "of": {"face": "(0 1 1)", "termination": "ScSb, with Sb at 0.48 Å beneath it as cut"}, "method": {"name": "r²SCAN on a slab", "program": "dft"}, "notes": ["The cut breaks 21.6 Sc–Sb (2.86 to 3.27 Å) and 10.8 Sc–Sc (3.39 to 3.66 Å) bonds per nm², for the two new faces together.", "The slab is bare and stoichiometric. A learned potential (PET-OMat) chose its cut and starting positions, from which r²SCAN relaxed it.", "The values leave out spin–orbit coupling."], "caution": "Some of these results are doubtful; see the notes after them.", "structure": {"cell": {"a": 11.15, "b": 8.739, "c": 7.652}, "sites": [["Sc", "4c", 0.0056, 0.25, 0.026], ["Sc", "4c", 0.2306, 0.25, 0.324], ["Sc", "4c", 0.2874, 0.25, 0.8434], ["Sc", "8d", 0.0667, 0.0598, 0.6951], ["Sb", "4c", 0.477, 0.25, 0.0922], ["Sb", "8d", 0.1744, 0.5102, 0.0645]], "relaxed_in": "r²SCAN", "starting_structure": "a calculated one from the Materials Project", "slab": {"atoms": 64, "thickness_A": 11.5, "surface_cell": {"a": 11.15, "b": 11.62, "gamma": 90.0}}}, "values": {"surface_energy_J_per_m2": null, "work_function_eV": null}, "ground_state": {"method": "r²SCAN", "program": "dft", "energy_above_hull_meV_per_atom": 0, "magnetic_order": "antiferromagnetic", "kind_of_order_is_decided_in_this_method": false}, "notes_on_the_results": {"notes": ["Those differ slightly, which adds to the error of any difference between the runs, and can by itself fail a check.", "The slab, or the cell that it's set against, may not have kept the crystal's state of spins and orbitals. So its figures are unreliable, and none is given as a value.", "The remaining notes are on the crystal's structure and ground state.", "Learned potentials relaxed some other structures of this formula and put them higher, and DFT didn't calculate them, so one may still be lower.", "The magnetic order is undecided, since the lowest states are too close to rank with confidence. DFT often gives a metal weak moments that the real one lacks, so this one's may not be real."], "on_the_method": {"known_error": "None applies, since it gives no value."}}, "run_times": {"this_property": ["The learned potential PET-OMat, first guess at the structure, which DFT may not use (64 atoms): 11 s on 4 vCPUs (AMD EPYC).", "The learned potential PET-OMat, screening and relaxations of candidate slabs, 2 runs (at most 96 atoms): 42 s (2 faces) and 48 s (1 face) on 16 vCPUs (Intel Xeon).", "r²SCAN relaxation in a fixed cell, with its SCF unconverged (64 atoms, 16 k-points, spin-polarised, cell with vacuum): 3.2 h on 16 vCPUs (Intel Xeon).", "r²SCAN relaxation in a fixed cell (64 atoms, 16 k-points, spin-polarised, cell with vacuum, 5 steps): 4.5 h on 32 vCPUs (Intel Xeon).", "r²SCAN single point, 5 runs (64 atoms, spin-polarised): from 3.4 min (150 k-points) to 6.9 min (25 k-points, cell with vacuum) on 16 vCPUs, summing to 29 min.", "r²SCAN relaxation in a fixed cell, 2 runs (64 atoms, 16 k-points, spin-polarised, cell with vacuum): 4.2 min (4 steps) and 9.7 min (5 steps) on 16 vCPUs (AMD EPYC).", "Together these used 205 vCPU-hours.", "These runs were for 3 cuts of its faces together."]}}